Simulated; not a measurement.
{"formula": "PtAs2", "space_group": "Pa-3", "property": "dielectric response", "method": {"name": "r²SCAN perturbation theory, at 0 K", "program": "dft", "known_error": "In our tests against measurements, in r²SCAN, electronic permittivities over 5, in transition metals' compounds, were typically 16% too high (12 crystals), and static ones from 20 to 40 were 16% off (20, mostly measured at room temperature)."}, "notes": ["In our tests on crystals that have gaps under 1.5 eV and no Pb or Bi, the electronic permittivity was up to 40% off.", "The indices and the reflectance, at normal incidence, hold well below the gap and above the vibrations, and the polarisability is by Clausius and Mossotti's relation.", "Tensors have x along a and y in the plane of a and b, and a Born tensor is that of the atom at its site's listed position, with a row for each direction of the field.", "The listed frequencies are harmonic, at Γ and transverse, with each degenerate set given once. Stability away from Γ wasn't calculated.", "The values leave out spin–orbit coupling."], "caution": "Some of these results are doubtful; see the notes after them.", "structure": {"cell": {"a": 6.009}, "sites": [["Pt", "4a", 0, 0, 0], ["As", "8c", 0.384, 0.384, 0.384]], "relaxed_in": "r²SCAN", "starting_structure": "a measured one from the Crystallography Open Database"}, "values": {"static_permittivity": 27.3, "electronic_permittivity": 23.5, "ionic_permittivity": 3.79, "refractive_index": 4.85, "principal_refractive_indices": [4.853, 4.853, 4.853], "birefringence": 0.0, "reflectance_below_the_gap": 0.433, "electronic_polarisability_Å3_per_formula_unit": 11.4, "static_permittivity_tensor": [[27.3, 0, 0], [0, 27.3, 0], [0, 0, 27.3]], "electronic_permittivity_tensor": [[23.5, 0, 0], [0, 23.5, 0], [0, 0, 23.5]], "born_charges_e": [{"site": "Pt", "mean": -3.7, "tensor": [[-3.7, -0.93, -0.46], [-0.46, -3.7, -0.93], [-0.93, -0.46, -3.7]]}, {"site": "As", "mean": 1.85, "tensor": [[1.85, 0.37, 0.21], [0.21, 1.85, 0.37], [0.37, 0.21, 1.85]]}], "infrared_active_frequencies_cm-1": [110, 151, 181, 234, 246], "permittivity_that_each_adds": [0.48, 0.12, 1.54, 0.6, 1.05], "other_optical_frequencies_cm-1": [107, 119, 174, 206, 216, 240, 255, 272, 288], "highest_polar_longitudinal_frequency_cm-1": 253}, "ground_state": {"method": "r²SCAN", "program": "dft", "energy_above_hull_meV_per_atom": 0, "magnetic_order": "none"}, "notes_on_the_results": {"notes": ["The k-mesh may be coarse for the vibrations. It wasn't refined further, since a small error in their forces would change the static permittivity by under 4%.", "The least direct gap is only 1.12 eV in r²SCAN, whose gaps are usually too narrow, so the electronic permittivity and the figures that follow from it may be too large. In our tests r²SCAN's ε∞ was 7% above measurement in GaAs, but 29% in Cu₂O, whose band edge has d states.", "Of the 3.79 that the ions add to the mean permittivity, 1.54 comes from the vibration at 181 cm⁻¹ (kinetic energy 70% As and 30% Pt), 1.05 from that at 246 cm⁻¹ (74% As and 26% Pt) and 0.60 from that at 234 cm⁻¹ (76% As and 24% Pt). The lowest vibration that adds 0.1 or more is at 110 cm⁻¹ (65% Pt and 35% As), and adds 0.48. The polar vibrations' mean frequency, weighted by what each adds and taken over inverse squares, is 178 cm⁻¹.", "The lowest optical vibration's kinetic energy is 57% Pt and 43% As, and the highest one's 100% As.", "The structure's symmetry forbids piezoelectricity.", "The remaining notes are on the crystal's structure and ground state.", "In r²SCAN, a gap as narrow as this crystal's is often half the real one, or less."]}, "run_times": {"this_property": ["r²SCAN DFPT Γ-point phonons, permittivity and Born charges with their ground state (12 atoms, 5×5×5 k-mesh, 5×5×5 k-mesh for the density and further k-points of its own for the field's response): 61 s on 16 vCPUs (Intel Xeon)."]}}